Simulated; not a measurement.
{"formula": "NiCu8Au2", "space_group": "C2/m", "property": "electric field gradients and quadrupole couplings", "method": {"name": "r²SCAN", "program": "our DFT code", "known_error": "These runs use's own PAW data, which differ from the ground state's."}, "notes": ["The gradients are for atoms at rest. Vzz is the tensor's principal value of largest size. A coupling is the size of eQVzz/h, for the isotope's tabulated quadrupole moment Q (Stone, IAEA, INDC(NDS)-0833, 2021). A site's number counts its element's sites in the structure's order.", "Spin–orbit coupling is left out, which can move the gradients at and beside Au. In our tests it moved some heavy elements' by next to nothing, and Bi's in Bi₂Se₃ by over half."], "caution": "Some of these results are doubtful; see the notes after them.", "values": {"sites": {"Ni": {"Vzz_1e21_V_per_m2": -0.41, "asymmetry": 0.87, "isotope": "61Ni", "quadrupole_coupling_size_MHz": 1.62, "highest_NQR_line_MHz": 0.907}, "Cu1": {"Vzz_1e21_V_per_m2": -0.73, "asymmetry": 0.31, "isotope": "63Cu", "quadrupole_coupling_size_MHz": 3.86, "highest_NQR_line_MHz": 1.96}, "Cu2": {"Vzz_1e21_V_per_m2": -0.87, "asymmetry": 0.54, "isotope": "63Cu", "quadrupole_coupling_size_MHz": 4.61, "highest_NQR_line_MHz": 2.41}, "Cu3": {"Vzz_1e21_V_per_m2": 1.2, "asymmetry": 0.09, "isotope": "63Cu", "quadrupole_coupling_size_MHz": 6.36, "highest_NQR_line_MHz": 3.18}, "Cu4": {"Vzz_1e21_V_per_m2": 0.74, "asymmetry": 0.37, "isotope": "63Cu", "quadrupole_coupling_size_MHz": 3.94, "highest_NQR_line_MHz": 2.01}, "Au": {"Vzz_1e21_V_per_m2": -1.96, "asymmetry": 0.31, "Vzz_axis": "at 63° to its shortest bond (to Cu)", "isotope": "197Au", "quadrupole_coupling_size_MHz": 25.9, "highest_NQR_line_MHz": 13.1}}}, "structure": {"cell": {"a": 13.313, "b": 3.689, "c": 5.851, "beta": 106.28}, "sites": [["Ni", "2a", 0, 0, 0], ["Cu", "4i", 0.0834, 0, 0.4435], ["Cu", "4i", 0.1703, 0, 0.9055], ["Cu", "4i", 0.3712, 0, 0.8335], ["Cu", "4i", 0.4609, 0, 0.2703], ["Au", "4i", 0.276, 0, 0.3486]], "relaxed_in": "r²SCAN", "starting_structure": "a calculated one from the Alexandria database"}, "ground_state": {"method": "r²SCAN", "program": "our DFT code", "energy_above_hull_meV_per_atom": 38, "magnetic_order": "none"}, "notes_on_the_results": {"notes": ["At Au, a coarser mesh of k-points changes the gradient by 8%.", "By Löwdin's projections in our DFT code, Au's d orbitals hold 9.75 electrons, and dxy + dx²−y² − (dxz + dyz)/2 − dz² is 0.00, with z along the axis of Vzz. These counts move charge from anions to cations, so they compare only between sites with like neighbours, and to about 0.03 electron. A positive imbalance makes Vzz more positive, but uneven p orbitals, which aren't counted, often outweigh it.", "The gradient at Au is less sure than the known error says. Those of linear gold(I) were 11 to 38% too small, and those of square-planar gold(III) up to 1.9 mm/s off, most of all where the measured one is near zero.", "The gradient at Ni is less sure than the known error says. In our repeats of gradients over 0.3 × 10²¹ V/m² that passed our other checks, our DFT code's and VASP's sizes differed by over a quarter at 17 of 48 sites of Ni, against 4% of the sites of most other elements.", "At Ni, Cu1, Cu2, Cu3 and Cu4, a coarser mesh of k-points may change the gradient by up to a quarter, or by 0.04 × 10²¹ V/m² where it is small.", "Where the asymmetry is near 1, Vzz's sign and axis say little."]}, "run_times": {"this_property": ["Our DFT code, r²SCAN single point with electric field gradients (11 atoms, 1,440 k-points): 30 s on 16 vCPUs (Intel Xeon).", "Our DFT code, r²SCAN single point with electric field gradients on a coarser k-mesh as a check (11 atoms, 756 k-points): 67 s on 4 vCPUs (Intel Xeon).", "Our DFT code, r²SCAN single point (11 atoms, 756 k-points): 35 s on 16 vCPUs (AMD EPYC).", "Together these used 22 vCPU-minutes."]}}